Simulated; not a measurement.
{"formula": "Sr2PdTeO6", "space_group": "C2/m", "property": "electronic permittivity and Born charges", "method": {"name": "HSE06 perturbation theory, with the ions held, on the structure from r²SCAN", "program": "dft", "known_error": "In our tests of HSE06 on 19 crystals without moments, the electronic permittivity was typically 2% from the measured one, and at worst 35% too low."}, "notes": ["The indices and the reflectance, at normal incidence, hold well below the gap and above the vibrations, and the polarisability is by Clausius and Mossotti's relation. A single permittivity is a mean over directions, and the single index and the reflectance follow from the mean electronic permittivity. The principal indices are listed lowest first, and the birefringence is their spread.", "Tensors have x along a and y in the plane of a and b, and a Born tensor is that of the atom at its site's listed position, with a row for each direction of the field. An element's sites are numbered in the structure's order.", "The structure's stability wasn't tested in HSE06.", "The values leave out spin–orbit coupling.", "The remaining notes are on the crystal's structure and ground state.", "In our tests on compounds of Rh, Ir, Pd, Pt or Au with oxygen or a halogen, the gap in r²SCAN was typically 30 to 50% narrower than HSE06's, which may itself be too wide."], "structure": {"cell": {"a": 10.762, "b": 5.406, "c": 5.052, "beta": 109.76}, "sites": [["Sr", "4i", 0.2309, 0, 0.7158], ["Pd", "2a", 0, 0, 0], ["Te", "2d", 0, 0.5, 0.5], ["O", "4i", 0.3263, 0, 0.2307], ["O", "8j", 0.0715, 0.2494, 0.3115]], "relaxed_in": "r²SCAN", "starting_structure": "a calculated one from the Alexandria database"}, "values": {"electronic_permittivity": 4.1, "refractive_index": 2.02, "principal_refractive_indices": [1.906, 2.075, 2.086], "birefringence": 0.18, "reflectance_below_the_gap": 0.115, "electronic_polarisability_Å3_per_formula_unit": 16.8, "electronic_permittivity_tensor": [[3.63, 0, 0.01], [0, 4.31, 0], [0.01, 0, 4.35]], "born_charges_e": [{"site": "Sr", "mean": 2.6, "tensor": [[2.78, 0, 0.28], [0, 2.4, 0], [0.29, 0, 2.61]]}, {"site": "Pd", "mean": 1.68, "tensor": [[-0.25, 0, 0.25], [0, 2.48, 0], [0.64, 0, 2.81]]}, {"site": "Te", "mean": 5.53, "tensor": [[4.95, 0, -0.24], [0, 6.48, 0], [-1.96, 0, 5.16]]}, {"site": "O1", "mean": -2.15, "tensor": [[-1.95, 0, -0.48], [0, -2.02, 0], [-0.24, 0, -2.47]]}, {"site": "O2", "mean": -2.03, "tensor": [[-1.59, 0.25, 0.1], [0.32, -2.43, -0.9], [0.3, -0.92, -2.06]]}]}, "ground_state": {"method": "r²SCAN", "program": "dft", "energy_above_hull_meV_per_atom": 14, "magnetic_order": "none"}, "run_times": {"this_property": ["HSE06 single point (10 atoms, 32 k-points): 11 s on 16 vCPUs (AMD EPYC).", "HSE06 DFPT permittivity and Born charges with their ground state (10 atoms, 32 k-points, further k-points of its own for the field's response): 42 s on 16 vCPUs (AMD EPYC).", "Together these used 14 vCPU-minutes."]}}